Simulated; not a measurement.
{"formula": "BaAgP3O9", "space_group": "P2_12_12_1", "property": "Raman spectrum", "method": {"name": "harmonic modes at Γ, from force constants, Born charges and Raman tensors by perturbation theory in r²SCAN, with Placzek's formula for a powder's areas at 532 nm and 300 K, off resonance", "program": "The DFT code, with our own scripts for the modes, their symmetries and their areas", "known_error": "In our tests on 40 insulators, half of 110 measured Raman lines were met within 1.4%, and nine in ten within 7%; the line of largest area was the one that is measured strongest in 8 of 10 crystals (whose spectra we took from memory), and no efficiency was set against a measured one."}, "notes": ["Strongest means of largest area. Widths aren't calculated, and a narrow line may stand taller.", "Only a few kinds of bond are examined in naming a mode's motion, so it may also stretch others.", "Stability away from Γ wasn't calculated.", "The remaining notes are on the crystal's structure and ground state.", "r²SCAN puts Cu's and Ag's filled d levels too high, so such a compound's gap is typically 0.8 to 1.5 eV too narrow, and can close."], "caution": "Some of these results are doubtful; see the notes after them.", "values": {"lines_allowed_by_symmetry": 165, "strongest_line_cm-1": 669, "strongest_line_percent_of_area": 22, "strongest_line_efficiency_1e-9_per_cm_per_sr": 53, "total_efficiency_1e-9_per_cm_per_sr": 240, "lines": [{"frequency_cm-1": 39, "symmetry": "B1", "area_percent_of_strongest": null, "kinetic_energy_and_motion": "Ag 47%, O 25%, P 16%"}, {"frequency_cm-1": 39, "symmetry": "A", "area_percent_of_strongest": null, "kinetic_energy_and_motion": "Ag 63%, O 20%"}, {"frequency_cm-1": 47, "symmetry": "B1", "area_percent_of_strongest": null, "kinetic_energy_and_motion": "Ag 58%, Ba 24%"}, {"frequency_cm-1": 48, "symmetry": "B3", "area_percent_of_strongest": null, "kinetic_energy_and_motion": "Ag 77%, Ba 15%"}, {"frequency_cm-1": 52, "symmetry": "B2", "area_percent_of_strongest": "<1", "kinetic_energy_and_motion": "Ag 87%"}, {"frequency_cm-1": 53, "symmetry": "A", "area_percent_of_strongest": "<1", "kinetic_energy_and_motion": "Ag 58%, O 22%"}, {"frequency_cm-1": 55, "symmetry": "A", "area_percent_of_strongest": "<1", "kinetic_energy_and_motion": "Ag 59%, Ba 17%, O 17%"}, {"frequency_cm-1": 60, "symmetry": "B2", "area_percent_of_strongest": "<1", "kinetic_energy_and_motion": "O 40%, Ba 36%, P 16%"}, {"frequency_cm-1": 64, "symmetry": "B1", "area_percent_of_strongest": "<1", "kinetic_energy_and_motion": "Ag 45%, Ba 33%, O 16%"}, {"frequency_cm-1": 64, "symmetry": "A", "area_percent_of_strongest": 4, "kinetic_energy_and_motion": "Ba 35%, Ag 28%, O 26%"}, {"frequency_cm-1": 66, "symmetry": "B2", "area_percent_of_strongest": "<1", "kinetic_energy_and_motion": "Ag 57%, O 21%"}, {"frequency_cm-1": 66, "symmetry": "B3", "area_percent_of_strongest": "<1", "kinetic_energy_and_motion": "Ag 57%, Ba 19%, O 18%"}, {"frequency_cm-1": 71, "symmetry": "A", "area_percent_of_strongest": 5, "kinetic_energy_and_motion": "O 42%, Ba 25%, P 21%"}, {"frequency_cm-1": 71, "symmetry": "B1", "area_percent_of_strongest": "<1", "kinetic_energy_and_motion": "Ba 47%, Ag 28%, O 18%"}, {"frequency_cm-1": 72, "symmetry": "B3", "area_percent_of_strongest": "<1", "kinetic_energy_and_motion": "Ba 43%, O 28%, Ag 15%"}, {"frequency_cm-1": 78, "symmetry": "A", "area_percent_of_strongest": 9, "kinetic_energy_and_motion": "Ba 49%, O 27%, P 16%"}, {"frequency_cm-1": 80, "symmetry": "B1", "area_percent_of_strongest": "<1", "kinetic_energy_and_motion": "O 45%, Ag 29%"}, {"frequency_cm-1": 81, "symmetry": "B2", "area_percent_of_strongest": "<1", "kinetic_energy_and_motion": "Ba 52%, O 21%, Ag 21%"}, {"frequency_cm-1": 83, "symmetry": "B3", "area_percent_of_strongest": "<1", "kinetic_energy_and_motion": "Ag 54%, Ba 20%, O 18%"}, {"frequency_cm-1": 84, "symmetry": "B2", "area_percent_of_strongest": "<1", "kinetic_energy_and_motion": "Ba 34%, Ag 28%, O 28%"}, {"frequency_cm-1": 90, "symmetry": "B3", "area_percent_of_strongest": "<1", "kinetic_energy_and_motion": "O 47%, Ba 30%, P 18%"}, {"frequency_cm-1": 95, "symmetry": "A", "area_percent_of_strongest": "<1", "kinetic_energy_and_motion": "Ba 38%, O 33%, Ag 18%"}, {"frequency_cm-1": 97, "symmetry": "B1", "area_percent_of_strongest": "<1", "kinetic_energy_and_motion": "O 43%, Ba 21%, Ag 19%"}, {"frequency_cm-1": 100, "symmetry": "B2", "area_percent_of_strongest": "<1", "kinetic_energy_and_motion": "O 52%, Ag 22%, P 21%"}, {"frequency_cm-1": 101, "symmetry": "B2", "area_percent_of_strongest": "<1", "kinetic_energy_and_motion": "O 61%, P 21%"}, {"frequency_cm-1": 102, "symmetry": "B3", "area_percent_of_strongest": "<1", "kinetic_energy_and_motion": "O 54%, Ba 32%"}, {"frequency_cm-1": 102, "symmetry": "B3", "area_percent_of_strongest": "<1", "kinetic_energy_and_motion": "O 41%, Ag 33%, Ba 15%"}, {"frequency_cm-1": 105, "symmetry": "B2", "area_percent_of_strongest": "<1", "kinetic_energy_and_motion": "O 51%, P 26%, Ag 17%"}, {"frequency_cm-1": 106, "symmetry": "A", "area_percent_of_strongest": 2, "kinetic_energy_and_motion": "O 56%, P 23%, Ba 20%"}, {"frequency_cm-1": 109, "symmetry": "A", "area_percent_of_strongest": "<1", "kinetic_energy_and_motion": "O 42%, Ba 27%, Ag 17%"}, {"frequency_cm-1": 112, "symmetry": "A", "area_percent_of_strongest": "<1", "kinetic_energy_and_motion": "O 40%, Ba 38%, P 17%"}, {"frequency_cm-1": 115, "symmetry": "B1", "area_percent_of_strongest": 2, "kinetic_energy_and_motion": "O 58%, Ba 25%"}, {"frequency_cm-1": 115, "symmetry": "B3", "area_percent_of_strongest": 1, "kinetic_energy_and_motion": "O 60%, P 23%, Ba 16%"}, {"frequency_cm-1": 116, "symmetry": "B1", "area_percent_of_strongest": "<1", "kinetic_energy_and_motion": "O 39%, Ba 35%, Ag 15%"}, {"frequency_cm-1": 119, "symmetry": "B2", "area_percent_of_strongest": "<1", "kinetic_energy_and_motion": "O 43%, Ba 37%, P 17%"}, {"frequency_cm-1": 122, "symmetry": "B3", "area_percent_of_strongest": "<1", "kinetic_energy_and_motion": "O 71%, P 23%; turns P₃O₉ groups"}, {"frequency_cm-1": 126, "symmetry": "B1", "area_percent_of_strongest": "<1", "kinetic_energy_and_motion": "O 56%, P 28%"}, {"frequency_cm-1": 126, "symmetry": "B2", "area_percent_of_strongest": "<1", "kinetic_energy_and_motion": "O 46%, Ba 38%"}, {"frequency_cm-1": 127, "symmetry": "B3", "area_percent_of_strongest": "<1", "kinetic_energy_and_motion": "O 43%, Ba 32%, P 22%"}, {"frequency_cm-1": 128, "symmetry": "A", "area_percent_of_strongest": "<1", "kinetic_energy_and_motion": "O 66%, P 20%"}, {"frequency_cm-1": 135, "symmetry": "B1", "area_percent_of_strongest": 1, "kinetic_energy_and_motion": "O 57%, Ba 19%, P 18%"}, {"frequency_cm-1": 137, "symmetry": "B3", "area_percent_of_strongest": "<1", "kinetic_energy_and_motion": "O 59%, P 30%; shifts P₃O₉ groups"}, {"frequency_cm-1": 143, "symmetry": "B2", "area_percent_of_strongest": "<1", "kinetic_energy_and_motion": "O 50%, Ba 25%, P 22%"}, {"frequency_cm-1": 145, "symmetry": "A", "area_percent_of_strongest": 5, "kinetic_energy_and_motion": "O 79%; bends P₃O₉ groups"}, {"frequency_cm-1": 145, "symmetry": "B1", "area_percent_of_strongest": "<1", "kinetic_energy_and_motion": "O 69%, P 20%"}, {"frequency_cm-1": 153, "symmetry": "B3", "area_percent_of_strongest": "<1", "kinetic_energy_and_motion": "O 57%, Ba 20%, Ag 17%"}, {"frequency_cm-1": 157, "symmetry": "B2", "area_percent_of_strongest": "<1", "kinetic_energy_and_motion": "O 76%; bends P₃O₉ groups"}, {"frequency_cm-1": 161, "symmetry": "A", "area_percent_of_strongest": 1, "kinetic_energy_and_motion": "O 62%, Ag 19%, P 17%"}, {"frequency_cm-1": 165, "symmetry": "B1", "area_percent_of_strongest": "<1", "kinetic_energy_and_motion": "O 53%, P 20%"}, {"frequency_cm-1": 171, "symmetry": "A", "area_percent_of_strongest": 2, "kinetic_energy_and_motion": "O 77%; bends P₃O₉ groups"}, {"frequency_cm-1": 178, "symmetry": "B1", "area_percent_of_strongest": "<1", "kinetic_energy_and_motion": "O 87%; bends P₃O₉ groups"}, {"frequency_cm-1": 179, "symmetry": "B3", "area_percent_of_strongest": "<1", "kinetic_energy_and_motion": "O 86%; bends P₃O₉ groups"}, {"frequency_cm-1": 180, "symmetry": "B2", "area_percent_of_strongest": 2, "kinetic_energy_and_motion": "O 90%; bends P₃O₉ groups"}, {"frequency_cm-1": 185, "symmetry": "B3", "area_percent_of_strongest": "<1", "kinetic_energy_and_motion": "O 81%; bends P₃O₉ groups"}, {"frequency_cm-1": 192, "symmetry": "B1", "area_percent_of_strongest": "<1", "kinetic_energy_and_motion": "O 88%; bends P₃O₉ groups"}, {"frequency_cm-1": 196, "symmetry": "B2", "area_percent_of_strongest": "<1", "kinetic_energy_and_motion": "O 88%; bends P₃O₉ groups"}, {"frequency_cm-1": 201, "symmetry": "A", "area_percent_of_strongest": "<1", "kinetic_energy_and_motion": "O 91%; bends P₃O₉ groups"}, {"frequency_cm-1": 282, "symmetry": "B2", "area_percent_of_strongest": "<1", "kinetic_energy_and_motion": "O 97%; bends P₃O₉ groups"}, {"frequency_cm-1": 282, "symmetry": "B1", "area_percent_of_strongest": "<1", "kinetic_energy_and_motion": "O 97%; bends P₃O₉ groups"}, {"frequency_cm-1": 292, "symmetry": "A", "area_percent_of_strongest": 7, "kinetic_energy_and_motion": "O 94%; bends P₃O₉ groups"}, {"frequency_cm-1": 295, "symmetry": "B3", "area_percent_of_strongest": "<1", "kinetic_energy_and_motion": "O 99%; bends P₃O₉ groups"}, {"frequency_cm-1": 296, "symmetry": "A", "area_percent_of_strongest": 13, "kinetic_energy_and_motion": "O 89%; bends P₃O₉ groups"}, {"frequency_cm-1": 297, "symmetry": "B1", "area_percent_of_strongest": 17, "kinetic_energy_and_motion": "O 86%; bends P₃O₉ groups"}, {"frequency_cm-1": 299, "symmetry": "B3", "area_percent_of_strongest": 5, "kinetic_energy_and_motion": "O 86%; bends P₃O₉ groups"}, {"frequency_cm-1": 303, "symmetry": "B1", "area_percent_of_strongest": 16, "kinetic_energy_and_motion": "O 86%; bends P₃O₉ groups"}, {"frequency_cm-1": 307, "symmetry": "B2", "area_percent_of_strongest": "<1", "kinetic_energy_and_motion": "O 82%, P 17%; bends P₃O₉ groups"}, {"frequency_cm-1": 307, "symmetry": "B3", "area_percent_of_strongest": 1, "kinetic_energy_and_motion": "O 81%, P 18%; bends P₃O₉ groups"}, {"frequency_cm-1": 309, "symmetry": "A", "area_percent_of_strongest": 3, "kinetic_energy_and_motion": "O 86%; bends P₃O₉ groups"}, {"frequency_cm-1": 312, "symmetry": "B2", "area_percent_of_strongest": "<1", "kinetic_energy_and_motion": "O 86%; bends P₃O₉ groups"}, {"frequency_cm-1": 318, "symmetry": "B3", "area_percent_of_strongest": "<1", "kinetic_energy_and_motion": "O 90%; bends P₃O₉ groups"}, {"frequency_cm-1": 319, "symmetry": "B1", "area_percent_of_strongest": "<1", "kinetic_energy_and_motion": "O 91%; bends P₃O₉ groups"}, {"frequency_cm-1": 320, "symmetry": "A", "area_percent_of_strongest": "<1", "kinetic_energy_and_motion": "O 90%; bends P₃O₉ groups"}, {"frequency_cm-1": 321, "symmetry": "B2", "area_percent_of_strongest": "<1", "kinetic_energy_and_motion": "O 92%; bends P₃O₉ groups"}, {"frequency_cm-1": 332, "symmetry": "A", "area_percent_of_strongest": 3, "kinetic_energy_and_motion": "O 95%; bends P₃O₉ groups"}, {"frequency_cm-1": 337, "symmetry": "B2", "area_percent_of_strongest": "<1", "kinetic_energy_and_motion": "O 93%; bends P₃O₉ groups"}, {"frequency_cm-1": 341, "symmetry": "B3", "area_percent_of_strongest": "<1", "kinetic_energy_and_motion": "O 95%; bends P₃O₉ groups"}, {"frequency_cm-1": 345, "symmetry": "B1", "area_percent_of_strongest": 2, "kinetic_energy_and_motion": "O 93%; bends P₃O₉ groups"}, {"frequency_cm-1": 357, "symmetry": "A", "area_percent_of_strongest": 12, "kinetic_energy_and_motion": "O 83%, P 17%; bends P₃O₉ groups"}, {"frequency_cm-1": 358, "symmetry": "B1", "area_percent_of_strongest": "<1", "kinetic_energy_and_motion": "O 88%; bends P₃O₉ groups"}, {"frequency_cm-1": 362, "symmetry": "B2", "area_percent_of_strongest": 1, "kinetic_energy_and_motion": "O 84%; bends P₃O₉ groups"}, {"frequency_cm-1": 363, "symmetry": "B3", "area_percent_of_strongest": "<1", "kinetic_energy_and_motion": "O 85%; bends P₃O₉ groups"}, {"frequency_cm-1": 375, "symmetry": "A", "area_percent_of_strongest": 8, "kinetic_energy_and_motion": "O 83%, P 17%; bends P₃O₉ groups"}, {"frequency_cm-1": 376, "symmetry": "B2", "area_percent_of_strongest": 9, "kinetic_energy_and_motion": "O 83%, P 16%; bends P₃O₉ groups"}, {"frequency_cm-1": 378, "symmetry": "B3", "area_percent_of_strongest": "<1", "kinetic_energy_and_motion": "O 82%, P 18%; bends P₃O₉ groups"}, {"frequency_cm-1": 381, "symmetry": "B1", "area_percent_of_strongest": "<1", "kinetic_energy_and_motion": "O 81%, P 19%; bends P₃O₉ groups"}, {"frequency_cm-1": 386, "symmetry": "A", "area_percent_of_strongest": 2, "kinetic_energy_and_motion": "O 79%, P 21%; bends P₃O₉ groups"}, {"frequency_cm-1": 386, "symmetry": "B1", "area_percent_of_strongest": 2, "kinetic_energy_and_motion": "O 78%, P 21%; bends P₃O₉ groups"}, {"frequency_cm-1": 387, "symmetry": "B2", "area_percent_of_strongest": 2, "kinetic_energy_and_motion": "O 77%, P 23%; bends P₃O₉ groups"}, {"frequency_cm-1": 391, "symmetry": "B3", "area_percent_of_strongest": 11, "kinetic_energy_and_motion": "O 81%, P 19%; bends P₃O₉ groups"}, {"frequency_cm-1": 454, "symmetry": "B3", "area_percent_of_strongest": "<1", "kinetic_energy_and_motion": "P 55%, O 45%; bends P₃O₉ groups"}, {"frequency_cm-1": 456, "symmetry": "B1", "area_percent_of_strongest": "<1", "kinetic_energy_and_motion": "P 54%, O 46%; bends P₃O₉ groups"}, {"frequency_cm-1": 457, "symmetry": "A", "area_percent_of_strongest": "<1", "kinetic_energy_and_motion": "P 52%, O 48%; bends P₃O₉ groups"}, {"frequency_cm-1": 458, "symmetry": "B2", "area_percent_of_strongest": "<1", "kinetic_energy_and_motion": "P 53%, O 47%; bends P₃O₉ groups"}, {"frequency_cm-1": 488, "symmetry": "B2", "area_percent_of_strongest": "<1", "kinetic_energy_and_motion": "O 65%, P 35%; bends P₃O₉ groups"}, {"frequency_cm-1": 488, "symmetry": "A", "area_percent_of_strongest": "<1", "kinetic_energy_and_motion": "O 65%, P 35%; bends P₃O₉ groups"}, {"frequency_cm-1": 495, "symmetry": "B3", "area_percent_of_strongest": "<1", "kinetic_energy_and_motion": "O 81%, P 19%; bends P₃O₉ groups"}, {"frequency_cm-1": 496, "symmetry": "A", "area_percent_of_strongest": 2, "kinetic_energy_and_motion": "O 81%, P 19%; bends P₃O₉ groups"}, {"frequency_cm-1": 497, "symmetry": "B1", "area_percent_of_strongest": "<1", "kinetic_energy_and_motion": "O 81%, P 19%; bends P₃O₉ groups"}, {"frequency_cm-1": 498, "symmetry": "B2", "area_percent_of_strongest": "<1", "kinetic_energy_and_motion": "O 78%, P 22%; bends P₃O₉ groups"}, {"frequency_cm-1": 503, "symmetry": "B3", "area_percent_of_strongest": "<1", "kinetic_energy_and_motion": "O 68%, P 32%; bends P₃O₉ groups"}, {"frequency_cm-1": 508, "symmetry": "B2", "area_percent_of_strongest": 1, "kinetic_energy_and_motion": "O 70%, P 30%; bends P₃O₉ groups"}, {"frequency_cm-1": 509, "symmetry": "B1", "area_percent_of_strongest": 2, "kinetic_energy_and_motion": "O 70%, P 30%; bends P₃O₉ groups"}, {"frequency_cm-1": 511, "symmetry": "B1", "area_percent_of_strongest": "<1", "kinetic_energy_and_motion": "O 71%, P 29%; bends P₃O₉ groups"}, {"frequency_cm-1": 512, "symmetry": "A", "area_percent_of_strongest": 2, "kinetic_energy_and_motion": "O 68%, P 32%; bends P₃O₉ groups"}, {"frequency_cm-1": 515, "symmetry": "B3", "area_percent_of_strongest": "<1", "kinetic_energy_and_motion": "O 82%, P 18%; bends P₃O₉ groups"}, {"frequency_cm-1": 520, "symmetry": "A", "area_percent_of_strongest": "<1", "kinetic_energy_and_motion": "O 83%, P 16%; bends P₃O₉ groups"}, {"frequency_cm-1": 521, "symmetry": "B1", "area_percent_of_strongest": "<1", "kinetic_energy_and_motion": "O 79%, P 21%; bends P₃O₉ groups"}, {"frequency_cm-1": 524, "symmetry": "B3", "area_percent_of_strongest": "<1", "kinetic_energy_and_motion": "O 78%, P 22%; bends P₃O₉ groups"}, {"frequency_cm-1": 524, "symmetry": "B2", "area_percent_of_strongest": "<1", "kinetic_energy_and_motion": "O 84%, P 15%; bends P₃O₉ groups"}, {"frequency_cm-1": 530, "symmetry": "A", "area_percent_of_strongest": 9, "kinetic_energy_and_motion": "O 86%; bends P₃O₉ groups"}, {"frequency_cm-1": 531, "symmetry": "B2", "area_percent_of_strongest": "<1", "kinetic_energy_and_motion": "O 87%; bends P₃O₉ groups"}, {"frequency_cm-1": 535, "symmetry": "B1", "area_percent_of_strongest": "<1", "kinetic_energy_and_motion": "O 88%; bends P₃O₉ groups"}, {"frequency_cm-1": 540, "symmetry": "B3", "area_percent_of_strongest": "<1", "kinetic_energy_and_motion": "O 83%, P 17%; bends P₃O₉ groups"}, {"frequency_cm-1": 630, "symmetry": "A", "area_percent_of_strongest": 13, "kinetic_energy_and_motion": "O 64%, P 36%; bends P₃O₉ groups"}, {"frequency_cm-1": 630, "symmetry": "B2", "area_percent_of_strongest": 1, "kinetic_energy_and_motion": "O 63%, P 37%; bends P₃O₉ groups"}, {"frequency_cm-1": 631, "symmetry": "B3", "area_percent_of_strongest": "<1", "kinetic_energy_and_motion": "O 67%, P 33%; bends P₃O₉ groups"}, {"frequency_cm-1": 632, "symmetry": "B1", "area_percent_of_strongest": "<1", "kinetic_energy_and_motion": "O 66%, P 34%; bends P₃O₉ groups"}, {"frequency_cm-1": 668, "symmetry": "B2", "area_percent_of_strongest": "<1", "kinetic_energy_and_motion": "O 81%, P 19%; stretches P–O symmetrically"}, {"frequency_cm-1": 669, "symmetry": "A", "area_percent_of_strongest": 100, "kinetic_energy_and_motion": "O 81%, P 19%; stretches P–O symmetrically"}, {"frequency_cm-1": 673, "symmetry": "B1", "area_percent_of_strongest": "<1", "kinetic_energy_and_motion": "O 78%, P 22%; stretches P–O symmetrically"}, {"frequency_cm-1": 674, "symmetry": "B3", "area_percent_of_strongest": "<1", "kinetic_energy_and_motion": "O 78%, P 22%; stretches P–O symmetrically"}, {"frequency_cm-1": 742, "symmetry": "B1", "area_percent_of_strongest": "<1", "kinetic_energy_and_motion": "P 55%, O 45%; stretches P–O"}, {"frequency_cm-1": 750, "symmetry": "B2", "area_percent_of_strongest": "<1", "kinetic_energy_and_motion": "P 53%, O 47%; stretches P–O"}, {"frequency_cm-1": 752, "symmetry": "A", "area_percent_of_strongest": "<1", "kinetic_energy_and_motion": "P 53%, O 47%; stretches P–O"}, {"frequency_cm-1": 763, "symmetry": "B3", "area_percent_of_strongest": "<1", "kinetic_energy_and_motion": "P 52%, O 48%; stretches P–O"}, {"frequency_cm-1": 769, "symmetry": "B1", "area_percent_of_strongest": "<1", "kinetic_energy_and_motion": "O 52%, P 48%; stretches P–O"}, {"frequency_cm-1": 770, "symmetry": "B2", "area_percent_of_strongest": "<1", "kinetic_energy_and_motion": "P 55%, O 45%; stretches P–O"}, {"frequency_cm-1": 772, "symmetry": "B3", "area_percent_of_strongest": "<1", "kinetic_energy_and_motion": "P 50%, O 50%; stretches P–O"}, {"frequency_cm-1": 777, "symmetry": "A", "area_percent_of_strongest": "<1", "kinetic_energy_and_motion": "P 54%, O 46%; stretches P–O"}, {"frequency_cm-1": 845, "symmetry": "A", "area_percent_of_strongest": "<1", "kinetic_energy_and_motion": "O 86%; stretches P–O antisymmetrically"}, {"frequency_cm-1": 845, "symmetry": "B2", "area_percent_of_strongest": "<1", "kinetic_energy_and_motion": "O 86%; stretches P–O antisymmetrically"}, {"frequency_cm-1": 848, "symmetry": "B3", "area_percent_of_strongest": "<1", "kinetic_energy_and_motion": "O 85%; stretches P–O antisymmetrically"}, {"frequency_cm-1": 848, "symmetry": "B1", "area_percent_of_strongest": "<1", "kinetic_energy_and_motion": "O 86%; stretches P–O antisymmetrically"}, {"frequency_cm-1": 950, "symmetry": "B2", "area_percent_of_strongest": "<1", "kinetic_energy_and_motion": "O 84%, P 16%; stretches P–O"}, {"frequency_cm-1": 958, "symmetry": "B1", "area_percent_of_strongest": "<1", "kinetic_energy_and_motion": "O 84%, P 16%; stretches P–O"}, {"frequency_cm-1": 958, "symmetry": "A", "area_percent_of_strongest": 6, "kinetic_energy_and_motion": "O 82%, P 18%; stretches P–O"}, {"frequency_cm-1": 964, "symmetry": "A", "area_percent_of_strongest": "<1", "kinetic_energy_and_motion": "O 82%, P 18%; stretches P–O"}, {"frequency_cm-1": 982, "symmetry": "B2", "area_percent_of_strongest": "<1", "kinetic_energy_and_motion": "O 85%, P 15%; stretches P–O"}, {"frequency_cm-1": 989, "symmetry": "B3", "area_percent_of_strongest": 4, "kinetic_energy_and_motion": "O 75%, P 24%; stretches P–O"}, {"frequency_cm-1": 992, "symmetry": "B3", "area_percent_of_strongest": "<1", "kinetic_energy_and_motion": "O 87%; stretches P–O"}, {"frequency_cm-1": 1027, "symmetry": "B1", "area_percent_of_strongest": "<1", "kinetic_energy_and_motion": "O 82%, P 18%; stretches P–O"}, {"frequency_cm-1": 1076, "symmetry": "A", "area_percent_of_strongest": 1, "kinetic_energy_and_motion": "O 77%, P 23%; stretches P–O symmetrically"}, {"frequency_cm-1": 1077, "symmetry": "B1", "area_percent_of_strongest": "<1", "kinetic_energy_and_motion": "O 75%, P 25%; stretches P–O symmetrically"}, {"frequency_cm-1": 1079, "symmetry": "B3", "area_percent_of_strongest": 2, "kinetic_energy_and_motion": "O 80%, P 20%; stretches P–O symmetrically"}, {"frequency_cm-1": 1082, "symmetry": "B2", "area_percent_of_strongest": "<1", "kinetic_energy_and_motion": "O 75%, P 25%; stretches P–O symmetrically"}, {"frequency_cm-1": 1085, "symmetry": "A", "area_percent_of_strongest": "<1", "kinetic_energy_and_motion": "O 75%, P 25%; stretches P–O symmetrically"}, {"frequency_cm-1": 1086, "symmetry": "B2", "area_percent_of_strongest": "<1", "kinetic_energy_and_motion": "O 76%, P 24%; stretches P–O symmetrically"}, {"frequency_cm-1": 1103, "symmetry": "B1", "area_percent_of_strongest": "<1", "kinetic_energy_and_motion": "O 71%, P 29%; stretches P–O"}, {"frequency_cm-1": 1104, "symmetry": "B3", "area_percent_of_strongest": "<1", "kinetic_energy_and_motion": "O 69%, P 31%; stretches P–O"}, {"frequency_cm-1": 1145, "symmetry": "B1", "area_percent_of_strongest": "<1", "kinetic_energy_and_motion": "O 67%, P 33%; stretches P–O symmetrically"}, {"frequency_cm-1": 1146, "symmetry": "B2", "area_percent_of_strongest": 1, "kinetic_energy_and_motion": "O 67%, P 33%; stretches P–O symmetrically"}, {"frequency_cm-1": 1155, "symmetry": "B3", "area_percent_of_strongest": "<1", "kinetic_energy_and_motion": "O 66%, P 34%; stretches P–O symmetrically"}, {"frequency_cm-1": 1158, "symmetry": "A", "area_percent_of_strongest": 97, "kinetic_energy_and_motion": "O 66%, P 34%; stretches P–O symmetrically"}, {"frequency_cm-1": 1212, "symmetry": "A", "area_percent_of_strongest": 10, "kinetic_energy_and_motion": "O 55%, P 45%; stretches P–O antisymmetrically"}, {"frequency_cm-1": 1212, "symmetry": "B3", "area_percent_of_strongest": "<1", "kinetic_energy_and_motion": "O 55%, P 45%; stretches P–O antisymmetrically"}, {"frequency_cm-1": 1219, "symmetry": "B1", "area_percent_of_strongest": "<1", "kinetic_energy_and_motion": "O 55%, P 45%; stretches P–O antisymmetrically"}, {"frequency_cm-1": 1221, "symmetry": "B2", "area_percent_of_strongest": 2, "kinetic_energy_and_motion": "O 55%, P 45%; stretches P–O antisymmetrically"}, {"frequency_cm-1": 1228, "symmetry": "A", "area_percent_of_strongest": "<1", "kinetic_energy_and_motion": "O 54%, P 46%; stretches P–O antisymmetrically"}, {"frequency_cm-1": 1229, "symmetry": "B1", "area_percent_of_strongest": 3, "kinetic_energy_and_motion": "O 54%, P 46%; stretches P–O antisymmetrically"}, {"frequency_cm-1": 1238, "symmetry": "B2", "area_percent_of_strongest": 1, "kinetic_energy_and_motion": "O 54%, P 46%; stretches P–O antisymmetrically"}, {"frequency_cm-1": 1240, "symmetry": "B3", "area_percent_of_strongest": 2, "kinetic_energy_and_motion": "O 55%, P 45%; stretches P–O antisymmetrically"}, {"frequency_cm-1": 1258, "symmetry": "A", "area_percent_of_strongest": 3, "kinetic_energy_and_motion": "O 54%, P 46%; stretches P–O antisymmetrically"}, {"frequency_cm-1": 1261, "symmetry": "B1", "area_percent_of_strongest": 1, "kinetic_energy_and_motion": "O 54%, P 46%; stretches P–O antisymmetrically"}, {"frequency_cm-1": 1271, "symmetry": "B2", "area_percent_of_strongest": "<1", "kinetic_energy_and_motion": "O 54%, P 46%; stretches P–O antisymmetrically"}, {"frequency_cm-1": 1275, "symmetry": "B3", "area_percent_of_strongest": "<1", "kinetic_energy_and_motion": "O 54%, P 46%; stretches P–O antisymmetrically"}], "optical_modes_by_where_symmetry_allows_them": {"Raman": "42A", "Raman and infrared": "41B1 + 41B2 + 41B3"}, "mean_electronic_permittivity": 2.67}, "structure": {"cell": {"a": 5.91, "b": 11.113, "c": 12.358}, "sites": [["Ag", "4a", 0.1029, 0.0166, 0.3665], ["Ba", "4a", 0.0958, 0.3904, 0.4187], ["P", "4a", 0.0896, 0.2956, 0.6854], ["P", "4a", 0.1055, 0.6537, 0.6432], ["P", "4a", 0.1113, 0.9138, 0.6317], ["O", "4a", -0.0075, 0.0627, 0.9308], ["O", "4a", 0.0139, 1.001, 0.5526], ["O", "4a", 0.0837, 0.1797, 0.763], ["O", "4a", 0.0766, 0.4021, 0.7732], ["O", "4a", 0.1062, 0.7815, 0.5806], ["O", "4a", 0.1154, 0.7979, 0.886], ["O", "4a", 0.1633, 0.0587, 0.1796], ["O", "4a", 0.1733, 0.3673, 0.1978], ["O", "4a", 0.1886, 0.6994, 0.1287]], "relaxed_in": "r²SCAN", "starting_structure": "a measured one from the Crystallography Open Database"}, "ground_state": {"method": "r²SCAN", "program": "dft", "energy_above_hull_meV_per_atom": 0, "magnetic_order": "none"}, "notes_on_the_results": {"notes": ["Its lines under 50 cm⁻¹ aren't counted among the strongest, in the shares or in the efficiencies. They lie close to the laser's own line, and their areas go nearly as the inverse square of an unsure frequency. As calculated, and in percent of the strongest line above 50 cm⁻¹, those areas are under 1 at 39, 8 at 39, 3 at 47 and under 1 at 48 cm⁻¹.", "The line at 1158 cm⁻¹ is 97% as strong as the strongest, so a small error could make them change places.", "In the vibration at 669 cm⁻¹, with the largest move of an atom taken as 0.1 Å, the first-order changes of length include +0.01 to +0.08 Å for P–O (1.48 to 1.64 Å long, and changing most at 1.64), −0.03 to 0.00 Å for Ag–O (2.36 to 2.67 Å long, and changing most at 2.46) and −0.03 to +0.03 Å for Ba–O (2.71 to 3.06 Å long, and changing most at 2.73).", "For the three strongest lines above 50 cm⁻¹, the sites with at least 15% of the kinetic energy are: O3 (23%), O4 (22%) and O5 (19%) in the A line at 669 cm⁻¹; O6 (19%) in the A line at 1158 cm⁻¹; O9 (33%) in the B1 line at 297 cm⁻¹. An element's sites are numbered in the structure's order.", "Polar modes are given at their transverse frequencies, with only the Raman area that is scattered within about 15 cm⁻¹ of those. Their longitudinal and oblique waves scatter at other frequencies, up to 1310 cm⁻¹, and are left out of the lines, the total and the shares."]}, "run_times": {"this_property": ["r²SCAN DFPT Γ-point phonons, permittivity and Born charges with their ground state (56 atoms, 12 k-points, further k-points of its own for the field's response): 6.8 min on 16 vCPUs (AMD EPYC).", "r²SCAN DFPT Raman tensors and χ⁽²⁾ with their ground state (56 atoms, 4 k-points, 24-point k-mesh for the density and further k-points of its own for the field's response): 6.4 min on 16 vCPUs (Intel Xeon).", "Together these used 3.5 vCPU-hours."]}}